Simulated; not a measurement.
{"formula": "CeThSn6", "space_group": "P4/mmm", "property": "orbital make-up of the electronic states", "method": {"name": "r²SCAN, with Löwdin's projections of the states", "program": "our DFT code", "known_error": "In our tests on 61 crystals, our DFT code and VASP agreed within 0.05 eV on a centre and 1 point on a share nine times in ten, but another choice of orbitals often changes a share by 10 to 60% of itself, and typically moves a centre by 0.1 eV, or by 0.3 for an early metal's d and 0.7 for a metal's p."}, "notes": ["Our DFT code projects the states on free atoms' orbitals, made orthogonal by Löwdin's method, and our own script averages over energy, so counts and shares are approximate.", "A shell's centre is the mean energy of the middle 80% of its filled states, over all its element's atoms, and its marks are the means around their 10% and 90% points. Its count includes its share of the bonds, so a formally empty shell has one too.", "Energies are from the Fermi level, and states are counted down to −12 eV, or −17 for Ce 5d, Th 6d, Sn 5s and Sn 5p. A shell may have gaps between its marks, so its centre is a mean and needn't be a level. Weight in a distant band can pull a mark far out, and the centre too.", "Densities of states are of both spins, and are converged to about 5%, except beside narrow peaks and in dips. Those at the Fermi level are averaged over about 0.1 eV, so beside a steep edge they take in its tail.", "The rest of the states lies in shells that aren't named, such as most elements' outer s, or in no orbital, as between the atoms. Most metals' empty p shells aren't projected on, so their neighbours' counts and shares take in part of that weight.", "The d shells of Ce and Th are wide enough to take in part of the neighbours' states, so their weight in the filled states and at the Fermi level can be too high.", "The f shell of Th is empty in the free atom, so its count is mixed in from other states, and its weight in the filled states and at the Fermi level depends much on the projection.", "The remaining notes are on the crystal's structure and ground state.", "r²SCAN leaves the 4f electron of trivalent Ce at the Fermi level, which can make an insulator a metal. A partly filled 4f shell has several states in r²SCAN, and a calculation can end in one that is up to 0.1 eV per atom above the lowest. r²SCAN puts grey tin, the reference for Sn, about 0.1 eV per atom too far below white tin, the metal (against the real difference in Mehl et al., arXiv:2010.07168). So a metal's formation energy can be about 0.1 eV too high for each Sn atom, as our fit to measured intermetallics also finds, with a wide scatter. That changes its energy above the hull only where elemental Sn is a competing phase.", "r²SCAN can give a metal moments that are too large, or that the real one lacks, and can choose the wrong order."], "structure": {"cell": {"a": 4.75, "c": 9.426}, "sites": [["Ce", "1a", 0, 0, 0], ["Th", "1b", 0, 0, 0.5], ["Sn", "1c", 0.5, 0.5, 0], ["Sn", "1d", 0.5, 0.5, 0.5], ["Sn", "4i", 0, 0.5, 0.2487]], "relaxed_in": "r²SCAN", "starting_structure": "a calculated one from the Alexandria database"}, "values": {"filled_shells": {"Ce 5d": {"electrons_per_atom": 2.4, "centre_eV": -3.03, "lower_mark_eV": -7.6, "upper_mark_eV": -0.6}, "Ce 4f": {"electrons_per_atom": 1.3, "centre_eV": -0.42, "lower_mark_eV": -1.5, "upper_mark_eV": -0.1}, "Th 6d": {"electrons_per_atom": 2.9, "centre_eV": -3.2, "lower_mark_eV": -7.6, "upper_mark_eV": -0.7}, "Th 5f": {"electrons_per_atom": 0.7, "centre_eV": -1.1, "lower_mark_eV": -4.2, "upper_mark_eV": -0.1}, "Sn 5s": {"electrons_per_atom": 1.5, "centre_eV": -7.12, "lower_mark_eV": -9.6, "upper_mark_eV": -2.6}, "Sn 5p": {"electrons_per_atom": 2.4, "centre_eV": -2.93, "lower_mark_eV": -7.4, "upper_mark_eV": -0.6}}, "states_at_the_fermi_level_per_eV_per_atom": 0.72, "mean_states_per_eV_per_atom_in_ranges_from_the_fermi_level": {"−1.5 to 0 eV": 0.58, "−0.3 to 0 eV": 0.8, "0 to 0.3 eV": 0.74, "0 to 1.5 eV": 1.28}, "shares_at_the_fermi_level_percent": {"Sn 5p": 40, "Ce 4f": 27, "Th 5f": 9, "Ce 5d": 7, "Th 6d": 7, "Sn 5s": 7, "the rest": 3}, "states_at_the_fermi_level_per_eV_per_atom_of_its_element": {"Ce 5d": 0.41, "Ce 4f": 1.54, "Th 6d": 0.41, "Th 5f": 0.53, "Sn 5s": 0.065, "Sn 5p": 0.38}}, "ground_state": {"method": "r²SCAN", "program": "our DFT code", "energy_above_hull_meV_per_atom": 10, "magnetic_order": "antiferromagnetic"}, "notes_on_the_results": {"notes": ["Within 1.5 eV of the Fermi level the density of states, per eV and atom and averaged over about 0.1 eV, is highest (2.77) at +1.45 eV. Within 1.5 eV of the Fermi level it is lowest (0.38) at −0.80 eV.", "These states are calculated without spin–orbit coupling, which would split Ce 4f, Sn 5p, Th 5f and Th 6d."]}, "run_times": {"this_property": ["Our DFT code, r²SCAN single point with density of states (32 atoms, 6×6×6 k-mesh, 10×10×10 k-mesh for the density of states, spin-polarised): 4.2 min on 16 vCPUs (AMD EPYC)."]}}